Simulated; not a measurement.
{"formula": "SrPH", "space_group": "R3m", "property": "effective masses", "method": {"name": "r²SCAN without spin–orbit coupling or phonons, as the bare bands' conductivity masses, averaged over each edge's carriers at 300 K", "program": "The DFT code and BoltzTraP2 26.3.1", "known_error": "In our tests against HSE06 with spin–orbit coupling, r²SCAN's mean masses were 8% off for the electrons of 12 semiconductors and 13% off for the holes of nine, which were mostly too light."}, "notes": ["A carrier's mass is the harmonic mean over directions.", "The distance to the next band is the least at one k-point, among the states within 0.1 eV of the edge.", "Spin–orbit coupling splits a degenerate valence top, and can make the holes' density-of-states mass lighter.", "Coordinates of k are in the reciprocal axes of the conventional cell.", "The remaining notes are on the crystal's structure and ground state.", "The gap in r²SCAN is typically 20 to 30% too narrow, by our tests."], "values": {"electron_mass_mₑ": 0.41, "electron_masses_by_direction_mₑ": {"in the ab plane": 0.45, "along c": 0.35}, "electron_density_of_states_mass_mₑ": 1.0, "effective_density_of_conduction_states_at_300_K_per_cm3": 2.7e+19, "conduction_bottom_at": "zone-boundary point k = (0, 0.5, 1)", "distance_to_the_next_conduction_band_eV": 3.23, "hole_mass_mₑ": 0.52, "hole_masses_by_direction_mₑ": {"in the ab plane": 0.5, "along c": 0.56}, "hole_density_of_states_mass_mₑ": 0.8, "effective_density_of_valence_states_at_300_K_per_cm3": 1.8e+19, "valence_top_at": "Γ", "distance_to_the_next_valence_band_eV": 0.0}, "structure": {"cell": {"a": 4.658, "c": 10.025}, "sites": [["Sr", "3a", 0, 0, 0], ["P", "3a", 0, 0, 0.4995], ["H", "3a", 0, 0, 0.356]], "relaxed_in": "r²SCAN", "starting_structure": "a calculated one from the Open Quantum Materials Database"}, "ground_state": {"method": "r²SCAN", "program": "dft", "energy_above_hull_meV_per_atom": 0, "magnetic_order": "none"}, "notes_on_the_results": {"notes": ["Two bands meet at the valence top, to within 5 meV."]}, "run_times": {"this_property": ["r²SCAN single point with band energies, 5 runs (3 atoms, 175 k-points): from 4 s (bands at 100 k-points) to 5 s (bands at 320 k-points) on 4 vCPUs (AMD EPYC), summing to 23 s.", "BoltzTraP2, band interpolation and Boltzmann transport (3 atoms, 3 bands, 495 irreducible k-points): 8 s on 4 vCPUs (Intel Xeon).", "Together these used 2.1 vCPU-minutes."]}}